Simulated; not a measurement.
{"material": "amorphous Si₀.₇Mg₀.₃O₁.₇ on GaN", "family": "amorphous insulators on GaN and silicon carbide", "design": {"channel": "GaN", "host": "Si", "guest": "Mg", "share": 0.3, "nitrogen": 0}, "what": "one periodic stack of amorphous Si₀.₇Mg₀.₃O₁.₇ and GaN(0001), with two interfaces", "formula": "Ga120Mg14H18N120O89Si33", "method": "Quenched from the melt with the learned potential PET-MAD, and partly relaxed in r²SCAN with the channel's inner planes held. The barriers use this stack's line-up, HSE06 edges for the channel, and dielectric-dependent PBE0 edges for the vibrating glass. The channel is two mirrored halves, whose backs are capped with hydrogen and face each other across a gap.", "check_against_measurements": {"summary": "Barriers for holes were compared with 18 photoemission values from three groups, mostly of simple oxides on GaN. A change of insulator within one group's values was 0.63 eV off, against 1.03 eV for predicting no change, but among the metal oxides alone it was hardly better than predicting no change. Barriers for electrons failed the same check (1.6 eV off, no better than no change), and oxynitrides, the interface's own dipole and the other properties are unchecked.", "properties": {"barrier for holes": {"bar": "missed, with an error in a change of 0.63 eV, where 0.5 was allowed and predicting no change gives 1.03", "least_change_taken_as_resolved": "0.65 eV"}}, "failed": {"barrier for electrons": "an error in a change of 1.63 eV, against a bar of 0.50 and 1.60 for predicting no change"}}, "known_limit": "Against 12 measured cases on GaN and SiC, ten of this method's conduction edges were within about 0.8 eV, as often high as low. MgO's was about 3 eV too low, and that of an oxide of Al and Ti 1.5 eV too high. So a change in the barrier for electrons between insulators was no better than predicting none.", "caveats": ["By our own rule, a cell is partly crystallised if its cations' strongest Bragg peak is over half a perfect crystal's. Glassy ones have 0.15 to 0.4 of it, and some lie between.", "The hybrid's gaps of these glasses can miss those of real films by about 2 eV either way. Silica's is 9.9 eV against a measured 8.9 (Afanas'ev and Stesmans, 2000), and MgO's barriers on GaN are 2.3 eV for holes and 0.1 for electrons, against a measured 1.2 and 2.8 (Supardan and colleagues, 2019)."], "against_photoemission": "This very pair wasn't compared. In the check's SiO₂ on GaN, the barrier for holes is within 0.1 eV of the median of 2 series of measurements (whose values span 1.2 eV). This design may miss by another amount.", "quench_ps": 13.8, "partly_crystallised": false, "strongest_bragg_peak_of_the_cations": 0.246, "barriers_ev": {"electrons": 2.684, "holes": 2.605}, "r2scan_gap_at_one_k_point_ev": 2.392, "largest_force_left_ev_angstrom": 0.135, "structure_from_learned_potential": {"lattice_angstrom": [[9.567, 5.524, 0.0], [-9.567, 5.524, 0.0], [0.0, 0.0, 47.986]], "sites_fractional": [["Ga", 0.9911, 0.4928, 0.5865], ["Ga", 0.157, 0.8297, 0.5839], ["Ga", 0.0002, 0.9972, 0.5813], ["Ga", 0.1705, 0.3337, 0.5847], ["Ga", 0.3359, 0.6647, 0.5833], ["Ga", 0.332, 0.172, 0.5839], ["Ga", 0.5121, 0.5071, 0.5836], ["Ga", 0.6672, 0.8398, 0.5841], ["Ga", 0.4928, 0.9978, 0.5839], ["Ga", 0.6617, 0.3326, 0.584], ["Ga", 0.8098, 0.6502, 0.5909], ["Ga", 0.8305, 0.1657, 0.583], ["N", 0.1622, 0.6613, 0.5735], ["N", 0.3258, 0.9994, 0.5718], ["N", 0.1666, 0.1682, 0.57], ["N", 0.3382, 0.4992, 0.5711], ["N", 0.498, 0.8355, 0.5708], ["N", 0.4992, 0.3318, 0.5698], ["N", 0.6713, 0.6802, 0.57], ["N", 0.8349, 0.0047, 0.5706], ["N", 0.6627, 0.1639, 0.5715], ["N", 0.8295, 0.4976, 0.5723], ["N", 0.9907, 0.8238, 0.5713], ["N", 0.0004, 0.3319, 0.5721], ["Ga", 0.1655, 0.6655, 0.5313], ["Ga", 0.3318, 0.0002, 0.5307], ["Ga", 0.1672, 0.1673, 0.53], ["Ga", 0.3346, 0.4995, 0.5305], ["Ga", 0.5005, 0.8336, 0.5303], ["Ga", 0.5001, 0.3332, 0.53], ["Ga", 0.669, 0.6689, 0.5305], ["Ga", 0.8332, 0.0002, 0.53], ["Ga", 0.666, 0.1667, 0.5305], ["Ga", 0.833, 0.5013, 0.5316], ["Ga", 0.9976, 0.8304, 0.5311], ["Ga", 0.0006, 0.3335, 0.5309], ["N", 0.0, 0.5, 0.5172], ["N", 0.1667, 0.8333, 0.5172], ["N", 0.0, 0.0, 0.5172], ["N", 0.1667, 0.3333, 0.5172], ["N", 0.3333, 0.6667, 0.5172], ["N", 0.3333, 0.1667, 0.5172], ["N", 0.5, 0.5, 0.5172], ["N", 0.6667, 0.8333, 0.5172], ["N", 0.5, 0.0, 0.5172], ["N", 0.6667, 0.3333, 0.5172], ["N", 0.8333, 0.6667, 0.5172], ["N", 0.8333, 0.1667, 0.5172], ["Ga", 0.0, 0.5, 0.4765], ["Ga", 0.1667, 0.8333, 0.4765], ["Ga", 0.0, 0.0, 0.4765], ["Ga", 0.1667, 0.3333, 0.4765], ["Ga", 0.3333, 0.6667, 0.4765], ["Ga", 0.3333, 0.1667, 0.4765], ["Ga", 0.5, 0.5, 0.4765], ["Ga", 0.6667, 0.8333, 0.4765], ["Ga", 0.5, 0.0, 0.4765], ["Ga", 0.6667, 0.3333, 0.4765], ["Ga", 0.8333, 0.6667, 0.4765], ["Ga", 0.8333, 0.1667, 0.4765], ["N", 0.1667, 0.6667, 0.4631], ["N", 0.3333, 1.0, 0.4631], ["N", 0.1667, 0.1667, 0.4631], ["N", 0.3333, 0.5, 0.4631], ["N", 0.5, 0.8333, 0.4631], ["N", 0.5, 0.3333, 0.4631], ["N", 0.6667, 0.6667, 0.4631], ["N", 0.8333, 1.0, 0.4631], ["N", 0.6667, 0.1667, 0.4631], ["N", 0.8333, 0.5, 0.4631], ["N", 0.0, 0.8333, 0.4631], ["N", 1.0, 0.3333, 0.4631], ["Ga", 0.1667, 0.6667, 0.4223], ["Ga", 0.3333, 1.0, 0.4223], ["Ga", 0.1667, 0.1667, 0.4223], ["Ga", 0.3333, 0.5, 0.4223], ["Ga", 0.5, 0.8333, 0.4223], ["Ga", 0.5, 0.3333, 0.4223], ["Ga", 0.6667, 0.6667, 0.4223], ["Ga", 0.8333, 1.0, 0.4223], ["Ga", 0.6667, 0.1667, 0.4223], ["Ga", 0.8333, 0.5, 0.4223], ["Ga", 0.0, 0.8333, 0.4223], ["Ga", 1.0, 0.3333, 0.4223], ["N", 0.0, 0.5, 0.409], ["N", 0.1667, 0.8333, 0.409], ["N", 0.0, 0.0, 0.409], ["N", 0.1667, 0.3333, 0.409], ["N", 0.3333, 0.6667, 0.409], ["N", 0.3333, 0.1667, 0.409], ["N", 0.5, 0.5, 0.409], ["N", 0.6667, 0.8333, 0.409], ["N", 0.5, 0.0, 0.409], ["N", 0.6667, 0.3333, 0.409], ["N", 0.8333, 0.6667, 0.409], ["N", 0.8333, 0.1667, 0.409], ["Ga", 0.0, 0.5, 0.3682], ["Ga", 0.1667, 0.8333, 0.3682], ["Ga", 0.0, 0.0, 0.3682], ["Ga", 0.1667, 0.3333, 0.3682], ["Ga", 0.3333, 0.6667, 0.3682], ["Ga", 0.3333, 0.1667, 0.3682], ["Ga", 0.5, 0.5, 0.3682], ["Ga", 0.6667, 0.8333, 0.3682], ["Ga", 0.5, 0.0, 0.3682], ["Ga", 0.6667, 0.3333, 0.3682], ["Ga", 0.8333, 0.6667, 0.3682], ["Ga", 0.8333, 0.1667, 0.3682], ["N", 0.1667, 0.6667, 0.3549], ["N", 0.3333, 1.0, 0.3549], ["N", 0.1667, 0.1667, 0.3549], ["N", 0.3333, 0.5, 0.3549], ["N", 0.5, 0.8333, 0.3549], ["N", 0.5, 0.3333, 0.3549], ["N", 0.6667, 0.6667, 0.3549], ["N", 0.8333, 1.0, 0.3549], ["N", 0.6667, 0.1667, 0.3549], ["N", 0.8333, 0.5, 0.3549], ["N", 0.0, 0.8333, 0.3549], ["N", 1.0, 0.3333, 0.3549], ["H", 0.3333, 1.0, 0.3336], ["H", 0.1667, 0.1667, 0.3336], ["H", 0.3333, 0.5, 0.3336], ["H", 0.5, 0.8333, 0.3336], ["H", 0.6667, 0.6667, 0.3336], ["H", 0.6667, 0.1667, 0.3336], ["H", 0.8333, 0.5, 0.3336], ["H", 0.0, 0.8333, 0.3336], ["H", 1.0, 0.3333, 0.3336], ["Ga", 0.9995, 0.4969, 0.9979], ["Ga", 0.1645, 0.8305, 0.0012], ["Ga", 0.9999, 0.9974, 0.0024], ["Ga", 0.17, 0.3353, 0.9983], ["Ga", 0.3354, 0.6606, 0.9983], ["Ga", 0.3377, 0.1656, 0.9982], ["Ga", 0.5014, 0.4959, 0.002], ["Ga", 0.669, 0.8345, 1.0], ["Ga", 0.4942, 0.9938, 0.0014], ["Ga", 0.6648, 0.3264, 0.0001], ["Ga", 0.8338, 0.6614, 0.0009], ["Ga", 0.8358, 0.1664, 0.0011], ["N", 0.1693, 0.6642, 0.0117], ["N", 0.3313, 0.9978, 0.0143], ["N", 0.1699, 0.1678, 0.0115], ["N", 0.3324, 0.4975, 0.0141], ["N", 0.4989, 0.8284, 0.0125], ["N", 0.4998, 0.328, 0.014], ["N", 0.6675, 0.6676, 0.013], ["N", 0.8336, 0.9992, 0.0145], ["N", 0.6648, 0.1578, 0.0134], ["N", 0.8329, 0.4935, 0.0141], ["N", 0.0004, 0.8316, 0.0145], ["N", 0.0031, 0.3317, 0.0128], ["Ga", 0.167, 0.6657, 0.0532], ["Ga", 0.333, 0.0003, 0.0544], ["Ga", 0.1683, 0.1681, 0.0533], ["Ga", 0.3326, 0.4998, 0.0542], ["Ga", 0.4996, 0.8321, 0.0538], ["Ga", 0.5, 0.332, 0.0542], ["Ga", 0.6672, 0.6672, 0.054], ["Ga", 0.8329, 0.9999, 0.0547], ["Ga", 0.6666, 0.1659, 0.0541], ["Ga", 0.8336, 0.4988, 0.054], ["Ga", 0.0, 0.8327, 0.0547], ["Ga", 0.0011, 0.3339, 0.0536], ["N", 0.0, 0.5, 0.0675], ["N", 0.1667, 0.8333, 0.0675], ["N", 0.0, 0.0, 0.0675], ["N", 0.1667, 0.3333, 0.0675], ["N", 0.3333, 0.6667, 0.0675], ["N", 0.3333, 0.1667, 0.0675], ["N", 0.5, 0.5, 0.0675], ["N", 0.6667, 0.8333, 0.0675], ["N", 0.5, 0.0, 0.0675], ["N", 0.6667, 0.3333, 0.0675], ["N", 0.8333, 0.6667, 0.0675], ["N", 0.8333, 0.1667, 0.0675], ["Ga", 0.0, 0.5, 0.1082], ["Ga", 0.1667, 0.8333, 0.1082], ["Ga", 0.0, 0.0, 0.1082], ["Ga", 0.1667, 0.3333, 0.1082], ["Ga", 0.3333, 0.6667, 0.1082], ["Ga", 0.3333, 0.1667, 0.1082], ["Ga", 0.5, 0.5, 0.1082], ["Ga", 0.6667, 0.8333, 0.1082], ["Ga", 0.5, 0.0, 0.1082], ["Ga", 0.6667, 0.3333, 0.1082], ["Ga", 0.8333, 0.6667, 0.1082], ["Ga", 0.8333, 0.1667, 0.1082], ["N", 0.1667, 0.6667, 0.1216], ["N", 0.3333, 1.0, 0.1216], ["N", 0.1667, 0.1667, 0.1216], ["N", 0.3333, 0.5, 0.1216], ["N", 0.5, 0.8333, 0.1216], ["N", 0.5, 0.3333, 0.1216], ["N", 0.6667, 0.6667, 0.1216], ["N", 0.8333, 1.0, 0.1216], ["N", 0.6667, 0.1667, 0.1216], ["N", 0.8333, 0.5, 0.1216], ["N", 0.0, 0.8333, 0.1216], ["N", 1.0, 0.3333, 0.1216], ["Ga", 0.1667, 0.6667, 0.1624], ["Ga", 0.3333, 1.0, 0.1624], ["Ga", 0.1667, 0.1667, 0.1624], ["Ga", 0.3333, 0.5, 0.1624], ["Ga", 0.5, 0.8333, 0.1624], ["Ga", 0.5, 0.3333, 0.1624], ["Ga", 0.6667, 0.6667, 0.1624], ["Ga", 0.8333, 1.0, 0.1624], ["Ga", 0.6667, 0.1667, 0.1624], ["Ga", 0.8333, 0.5, 0.1624], ["Ga", 0.0, 0.8333, 0.1624], ["Ga", 1.0, 0.3333, 0.1624], ["N", 0.0, 0.5, 0.1757], ["N", 0.1667, 0.8333, 0.1757], ["N", 0.0, 0.0, 0.1757], ["N", 0.1667, 0.3333, 0.1757], ["N", 0.3333, 0.6667, 0.1757], ["N", 0.3333, 0.1667, 0.1757], ["N", 0.5, 0.5, 0.1757], ["N", 0.6667, 0.8333, 0.1757], ["N", 0.5, 0.0, 0.1757], ["N", 0.6667, 0.3333, 0.1757], ["N", 0.8333, 0.6667, 0.1757], ["N", 0.8333, 0.1667, 0.1757], ["Ga", 0.0, 0.5, 0.2165], ["Ga", 0.1667, 0.8333, 0.2165], ["Ga", 0.0, 0.0, 0.2165], ["Ga", 0.1667, 0.3333, 0.2165], ["Ga", 0.3333, 0.6667, 0.2165], ["Ga", 0.3333, 0.1667, 0.2165], ["Ga", 0.5, 0.5, 0.2165], ["Ga", 0.6667, 0.8333, 0.2165], ["Ga", 0.5, 0.0, 0.2165], ["Ga", 0.6667, 0.3333, 0.2165], ["Ga", 0.8333, 0.6667, 0.2165], ["Ga", 0.8333, 0.1667, 0.2165], ["N", 0.1667, 0.6667, 0.2298], ["N", 0.3333, 1.0, 0.2298], ["N", 0.1667, 0.1667, 0.2298], ["N", 0.3333, 0.5, 0.2298], ["N", 0.5, 0.8333, 0.2298], ["N", 0.5, 0.3333, 0.2298], ["N", 0.6667, 0.6667, 0.2298], ["N", 0.8333, 1.0, 0.2298], ["N", 0.6667, 0.1667, 0.2298], ["N", 0.8333, 0.5, 0.2298], ["N", 0.0, 0.8333, 0.2298], ["N", 1.0, 0.3333, 0.2298], ["H", 0.3333, 1.0, 0.2511], ["H", 0.1667, 0.1667, 0.2511], ["H", 0.3333, 0.5, 0.2511], ["H", 0.5, 0.8333, 0.2511], ["H", 0.6667, 0.6667, 0.2511], ["H", 0.6667, 0.1667, 0.2511], ["H", 0.8333, 0.5, 0.2511], ["H", 0.0, 0.8333, 0.2511], ["H", 1.0, 0.3333, 0.2511], ["Si", 0.6919, 0.667, 0.7194], ["Si", 0.0533, 0.3696, 0.7879], ["Mg", 0.9872, 0.825, 0.9453], ["O", 0.0855, 0.2505, 0.799], ["Si", 0.2529, 0.2282, 0.7285], ["O", 0.4946, 0.6892, 0.6712], ["O", 0.9506, 0.4253, 0.6239], ["O", 0.6909, 0.5321, 0.7847], ["O", 0.5192, 0.611, 0.7273], ["O", 0.6868, 0.8882, 0.9611], ["O", 0.8802, 0.0307, 0.9179], ["O", 0.3981, 0.3868, 0.6617], ["O", 0.9416, 0.5154, 0.8314], ["Mg", 0.0042, 0.3429, 0.9371], ["Mg", 0.8221, 0.4592, 0.7163], ["Mg", 0.5507, 0.2842, 0.8499], ["Si", 0.3487, 0.4498, 0.8487], ["O", 0.4381, 0.6421, 0.7736], ["O", 0.6888, 0.8804, 0.6216], ["O", 0.0643, 0.3704, 0.7541], ["Si", 0.0234, 0.1148, 0.8996], ["O", 0.2208, 0.3501, 0.7148], ["Si", 0.6037, 0.8294, 0.6899], ["O", 0.9026, 0.2637, 0.8468], ["Si", 0.3188, 0.9837, 0.9496], ["O", 0.5619, 0.0221, 0.9109], ["O", 0.1204, 0.0315, 0.8004], ["O", 0.6658, 0.308, 0.6236], ["Si", 0.4356, 0.708, 0.7414], ["O", 0.7084, 0.5465, 0.7052], ["O", 0.3424, 0.1321, 0.9604], ["O", 0.471, 0.4685, 0.9651], ["O", 0.1794, 0.3715, 0.8497], ["O", 0.1576, 0.1552, 0.661], ["Mg", 0.5083, 0.8445, 0.9384], ["Si", 0.8049, 0.6561, 0.8935], ["Si", 0.3576, 0.6655, 0.6528], ["O", 0.031, 0.0015, 0.6179], ["O", 0.6691, 0.307, 0.9631], ["O", 0.7851, 0.1528, 0.627], ["O", 0.463, 0.175, 0.8851], ["O", 0.4072, 0.5839, 0.8687], ["Si", 0.3571, 0.4931, 0.9495], ["O", 0.8915, 0.7895, 0.9116], ["O", 0.8201, 0.3384, 0.67], ["O", 0.6445, 0.9644, 0.6705], ["O", 0.1772, 0.8325, 0.6259], ["O", 0.8551, 0.6573, 0.9643], ["Si", 0.0011, 0.6071, 0.8593], ["O", 0.4836, 0.1573, 0.7024], ["O", 0.3121, 0.0137, 0.6637], ["O", 0.0359, 0.4692, 0.7072], ["O", 0.2332, 0.5384, 0.6697], ["Mg", 0.1985, 0.6941, 0.6966], ["Si", 0.5129, 0.22, 0.7341], ["O", 0.0511, 0.6608, 0.669], ["O", 0.6765, 0.2947, 0.8168], ["O", 0.7412, 0.3429, 0.8648], ["O", 0.9081, 0.6704, 0.6237], ["O", 0.3392, 0.7995, 0.6628], ["O", 0.3467, 0.2903, 0.7935], ["O", 0.1826, 0.8809, 0.7645], ["O", 0.1781, 0.5265, 0.7966], ["O", 0.1701, 0.8589, 0.9623], ["Si", 0.3243, 0.9156, 0.749], ["O", 0.8972, 0.6678, 0.8657], ["O", 0.3078, 0.9542, 0.9162], ["O", 0.4215, 0.3038, 0.7358], ["O", 0.8214, 0.3026, 0.9179], ["O", 0.377, 0.8097, 0.7574], ["Si", 0.3222, 0.041, 0.6964], ["Si", 0.1851, 0.1885, 0.7884], ["Si", 0.3432, 0.6242, 0.8023], ["O", 0.9889, 0.5034, 0.8849], ["O", 0.3732, 0.6469, 0.9594], ["Si", 0.0233, 0.7522, 0.6465], ["O", 0.3605, 0.2284, 0.6214], ["Si", 0.8351, 0.6494, 0.7693], ["O", 0.9904, 0.4792, 0.9606], ["O", 0.3656, 0.6607, 0.6205], ["O", 0.9618, 0.9759, 0.9642], ["O", 0.1938, 0.3738, 0.9584], ["Mg", 0.5496, 0.3818, 0.6398], ["O", 0.4094, 0.3498, 0.8575], ["O", 0.2142, 0.8761, 0.818], ["O", 0.3913, 0.4737, 0.9163], ["O", 0.6424, 0.6063, 0.8862], ["O", 0.7876, 0.7326, 0.7473], ["O", 0.3691, 0.7573, 0.8208], ["O", 0.4537, 0.967, 0.9621], ["Si", 0.3326, 0.9145, 0.642], ["O", 0.3983, 0.9364, 0.8625], ["O", 0.7811, 0.5075, 0.909], ["Mg", 0.753, 0.3817, 0.7787], ["Si", 0.2916, 0.824, 0.8398], ["O", 0.192, 0.3393, 0.6226], ["Mg", 0.3909, 0.4994, 0.6919], ["O", 0.8984, 0.3369, 0.7965], ["Mg", 0.3479, 0.2572, 0.8967], ["O", 0.9982, 0.1006, 0.8656], ["Si", 0.1133, 0.8848, 0.7942], ["O", 0.2239, 0.0987, 0.7084], ["Mg", 0.0269, 0.4685, 0.6648], ["Si", 0.2708, 0.2786, 0.6412], ["O", 0.4353, 0.0797, 0.7536], ["Si", 0.826, 0.401, 0.8936], ["O", 0.1662, 0.7094, 0.8583], ["Mg", 0.666, 0.1655, 0.9393], ["O", 0.4011, 0.5296, 0.8181], ["O", 0.2817, 0.8948, 0.7144], ["O", 0.8541, 0.1547, 0.9612], ["O", 0.2802, 0.6002, 0.7259], ["O", 0.0143, 0.8746, 0.6637], ["Si", 0.0288, 0.262, 0.8626], ["O", 0.8923, 0.5576, 0.7539], ["O", 0.0434, 0.2806, 0.8979], ["Si", 0.0215, 0.0142, 0.6504], ["O", 0.1537, 0.1658, 0.7547], ["Si", 0.5042, 0.614, 0.8959], ["Si", 0.8299, 0.3455, 0.831], ["Si", 0.14, 0.4401, 0.7257], ["Mg", 0.4943, 0.477, 0.7854], ["Si", 0.7494, 0.0034, 0.6437], ["O", 0.9515, 0.7613, 0.7916], ["O", 0.1632, 0.1254, 0.9099], ["O", 0.4614, 0.9859, 0.6219], ["Si", 0.4381, 0.0211, 0.8929], ["O", 0.8912, 0.0331, 0.659], ["O", 0.7274, 0.8001, 0.6986], ["O", 0.673, 0.3087, 0.7413], ["O", 0.6251, 0.531, 0.6136], ["Si", 0.7992, 0.3077, 0.6376], ["Si", 0.8437, 0.0055, 0.9505], ["O", 0.5408, 0.7524, 0.9104], ["O", 0.5229, 0.8347, 0.7178], ["Mg", 0.8206, 0.4819, 0.9488]]}, "structure_after_r2scan": {"lattice_angstrom": [[9.567, 5.524, 0.0], [-9.567, 5.524, 0.0], [0.0, 0.0, 47.986]], "sites_fractional": [["Ga", 0.9915, 0.4934, 0.5866], ["Ga", 0.158, 0.8307, 0.5843], ["Ga", 0.0007, 0.9979, 0.5815], ["Ga", 0.1707, 0.3343, 0.585], ["Ga", 0.3367, 0.6656, 0.5838], ["Ga", 0.3322, 0.1731, 0.5842], ["Ga", 0.5124, 0.5076, 0.5839], ["Ga", 0.6672, 0.8394, 0.5845], ["Ga", 0.493, 0.9985, 0.5844], ["Ga", 0.6616, 0.3327, 0.5844], ["Ga", 0.8106, 0.6502, 0.591], ["Ga", 0.8308, 0.1656, 0.5832], ["N", 0.1632, 0.6623, 0.5738], ["N", 0.3265, 0.0005, 0.572], ["N", 0.167, 0.169, 0.5702], ["N", 0.3385, 0.5001, 0.5714], ["N", 0.4985, 0.8363, 0.5711], ["N", 0.4997, 0.3324, 0.5699], ["N", 0.6718, 0.6804, 0.5701], ["N", 0.8348, 0.0044, 0.5709], ["N", 0.663, 0.1642, 0.5718], ["N", 0.8294, 0.4973, 0.5724], ["N", 0.992, 0.8248, 0.5716], ["N", 0.0004, 0.3321, 0.5722], ["Ga", 0.1655, 0.6656, 0.5314], ["Ga", 0.3319, 0.0003, 0.5309], ["Ga", 0.1673, 0.1675, 0.5302], ["Ga", 0.3347, 0.4995, 0.5308], ["Ga", 0.5005, 0.8338, 0.5306], ["Ga", 0.5001, 0.3332, 0.5301], ["Ga", 0.6691, 0.669, 0.5306], ["Ga", 0.8332, 0.0002, 0.5302], ["Ga", 0.6659, 0.1667, 0.5306], ["Ga", 0.833, 0.5013, 0.5317], ["Ga", 0.9976, 0.8304, 0.5313], ["Ga", 0.0007, 0.3335, 0.531], ["N", 0.0, 0.5, 0.5172], ["N", 0.1667, 0.8333, 0.5172], ["N", 0.0, 0.0, 0.5172], ["N", 0.1667, 0.3333, 0.5172], ["N", 0.3333, 0.6667, 0.5172], ["N", 0.3333, 0.1667, 0.5172], ["N", 0.5, 0.5, 0.5172], ["N", 0.6667, 0.8333, 0.5172], ["N", 0.5, 0.0, 0.5172], ["N", 0.6667, 0.3333, 0.5172], ["N", 0.8333, 0.6667, 0.5172], ["N", 0.8333, 0.1667, 0.5172], ["Ga", 0.0, 0.5, 0.4765], ["Ga", 0.1667, 0.8333, 0.4765], ["Ga", 0.0, 0.0, 0.4765], ["Ga", 0.1667, 0.3333, 0.4765], ["Ga", 0.3333, 0.6667, 0.4765], ["Ga", 0.3333, 0.1667, 0.4765], ["Ga", 0.5, 0.5, 0.4765], ["Ga", 0.6667, 0.8333, 0.4765], ["Ga", 0.5, 0.0, 0.4765], ["Ga", 0.6667, 0.3333, 0.4765], ["Ga", 0.8333, 0.6667, 0.4765], ["Ga", 0.8333, 0.1667, 0.4765], ["N", 0.1667, 0.6667, 0.4631], ["N", 0.3333, 1.0, 0.4631], ["N", 0.1667, 0.1667, 0.4631], ["N", 0.3333, 0.5, 0.4631], ["N", 0.5, 0.8333, 0.4631], ["N", 0.5, 0.3333, 0.4631], ["N", 0.6667, 0.6667, 0.4631], ["N", 0.8333, 1.0, 0.4631], ["N", 0.6667, 0.1667, 0.4631], ["N", 0.8333, 0.5, 0.4631], ["N", 0.0, 0.8333, 0.4631], ["N", 1.0, 0.3333, 0.4631], ["Ga", 0.1667, 0.6667, 0.4223], ["Ga", 0.3333, 1.0, 0.4223], ["Ga", 0.1667, 0.1667, 0.4223], ["Ga", 0.3333, 0.5, 0.4223], ["Ga", 0.5, 0.8333, 0.4223], ["Ga", 0.5, 0.3333, 0.4223], ["Ga", 0.6667, 0.6667, 0.4223], ["Ga", 0.8333, 1.0, 0.4223], ["Ga", 0.6667, 0.1667, 0.4223], ["Ga", 0.8333, 0.5, 0.4223], ["Ga", 0.0, 0.8333, 0.4223], ["Ga", 1.0, 0.3333, 0.4223], ["N", 0.0, 0.5, 0.409], ["N", 0.1667, 0.8333, 0.409], ["N", 0.0, 0.0, 0.409], ["N", 0.1667, 0.3333, 0.409], ["N", 0.3333, 0.6667, 0.409], ["N", 0.3333, 0.1667, 0.409], ["N", 0.5, 0.5, 0.409], ["N", 0.6667, 0.8333, 0.409], ["N", 0.5, 0.0, 0.409], ["N", 0.6667, 0.3333, 0.409], ["N", 0.8333, 0.6667, 0.409], ["N", 0.8333, 0.1667, 0.409], ["Ga", 0.0, 0.5, 0.3682], ["Ga", 0.1667, 0.8333, 0.3682], ["Ga", 0.0, 0.0, 0.3682], ["Ga", 0.1667, 0.3333, 0.3682], ["Ga", 0.3333, 0.6667, 0.3682], ["Ga", 0.3333, 0.1667, 0.3682], ["Ga", 0.5, 0.5, 0.3682], ["Ga", 0.6667, 0.8333, 0.3682], ["Ga", 0.5, 0.0, 0.3682], ["Ga", 0.6667, 0.3333, 0.3682], ["Ga", 0.8333, 0.6667, 0.3682], ["Ga", 0.8333, 0.1667, 0.3682], ["N", 0.1667, 0.6667, 0.3549], ["N", 0.3333, 1.0, 0.3549], ["N", 0.1667, 0.1667, 0.3549], ["N", 0.3333, 0.5, 0.3549], ["N", 0.5, 0.8333, 0.3549], ["N", 0.5, 0.3333, 0.3549], ["N", 0.6667, 0.6667, 0.3549], ["N", 0.8333, 1.0, 0.3549], ["N", 0.6667, 0.1667, 0.3549], ["N", 0.8333, 0.5, 0.3549], ["N", 0.0, 0.8333, 0.3549], ["N", 1.0, 0.3333, 0.3549], ["H", 0.3333, 1.0, 0.3336], ["H", 0.1667, 0.1667, 0.3336], ["H", 0.3333, 0.5, 0.3336], ["H", 0.5, 0.8333, 0.3336], ["H", 0.6667, 0.6667, 0.3336], ["H", 0.6667, 0.1667, 0.3336], ["H", 0.8333, 0.5, 0.3336], ["H", 0.0, 0.8333, 0.3336], ["H", 1.0, 0.3333, 0.3336], ["Ga", 0.0005, 0.4993, 0.9981], ["Ga", 0.1659, 0.8332, 0.0011], ["Ga", 0.0006, 0.9994, 0.0023], ["Ga", 0.1713, 0.3379, 0.9983], ["Ga", 0.3365, 0.663, 0.9985], ["Ga", 0.3383, 0.1678, 0.9983], ["Ga", 0.502, 0.498, 0.0019], ["Ga", 0.6697, 0.8369, 0.9999], ["Ga", 0.4952, 0.9962, 0.0015], ["Ga", 0.6655, 0.3288, 0.0001], ["Ga", 0.8346, 0.664, 0.0008], ["Ga", 0.837, 0.1685, 0.0012], ["N", 0.1705, 0.6668, 0.0117], ["N", 0.3324, 0.0001, 0.0143], ["N", 0.1705, 0.1698, 0.0115], ["N", 0.3336, 0.4997, 0.0141], ["N", 0.5001, 0.8309, 0.0126], ["N", 0.5006, 0.3302, 0.0139], ["N", 0.6682, 0.6698, 0.0129], ["N", 0.8344, 0.001, 0.0145], ["N", 0.6662, 0.1602, 0.0133], ["N", 0.8337, 0.4959, 0.014], ["N", 0.0016, 0.8338, 0.0144], ["N", 0.0043, 0.3337, 0.0128], ["Ga", 0.1671, 0.6659, 0.0532], ["Ga", 0.333, 0.0004, 0.0544], ["Ga", 0.1684, 0.1683, 0.0533], ["Ga", 0.3326, 0.4999, 0.0542], ["Ga", 0.4996, 0.8323, 0.0538], ["Ga", 0.5, 0.3321, 0.0541], ["Ga", 0.6672, 0.6673, 0.0539], ["Ga", 0.833, 0.0001, 0.0547], ["Ga", 0.6666, 0.166, 0.0541], ["Ga", 0.8336, 0.499, 0.0539], ["Ga", 0.0001, 0.8329, 0.0546], ["Ga", 0.0012, 0.334, 0.0536], ["N", 0.0, 0.5, 0.0675], ["N", 0.1667, 0.8333, 0.0675], ["N", 0.0, 0.0, 0.0675], ["N", 0.1667, 0.3333, 0.0675], ["N", 0.3333, 0.6667, 0.0675], ["N", 0.3333, 0.1667, 0.0675], ["N", 0.5, 0.5, 0.0675], ["N", 0.6667, 0.8333, 0.0675], ["N", 0.5, 0.0, 0.0675], ["N", 0.6667, 0.3333, 0.0675], ["N", 0.8333, 0.6667, 0.0675], ["N", 0.8333, 0.1667, 0.0675], ["Ga", 0.0, 0.5, 0.1082], ["Ga", 0.1667, 0.8333, 0.1082], ["Ga", 0.0, 0.0, 0.1082], ["Ga", 0.1667, 0.3333, 0.1082], ["Ga", 0.3333, 0.6667, 0.1082], ["Ga", 0.3333, 0.1667, 0.1082], ["Ga", 0.5, 0.5, 0.1082], ["Ga", 0.6667, 0.8333, 0.1082], ["Ga", 0.5, 0.0, 0.1082], ["Ga", 0.6667, 0.3333, 0.1082], ["Ga", 0.8333, 0.6667, 0.1082], ["Ga", 0.8333, 0.1667, 0.1082], ["N", 0.1667, 0.6667, 0.1216], ["N", 0.3333, 1.0, 0.1216], ["N", 0.1667, 0.1667, 0.1216], ["N", 0.3333, 0.5, 0.1216], ["N", 0.5, 0.8333, 0.1216], ["N", 0.5, 0.3333, 0.1216], ["N", 0.6667, 0.6667, 0.1216], ["N", 0.8333, 1.0, 0.1216], ["N", 0.6667, 0.1667, 0.1216], ["N", 0.8333, 0.5, 0.1216], ["N", 0.0, 0.8333, 0.1216], ["N", 1.0, 0.3333, 0.1216], ["Ga", 0.1667, 0.6667, 0.1624], ["Ga", 0.3333, 1.0, 0.1624], ["Ga", 0.1667, 0.1667, 0.1624], ["Ga", 0.3333, 0.5, 0.1624], ["Ga", 0.5, 0.8333, 0.1624], ["Ga", 0.5, 0.3333, 0.1624], ["Ga", 0.6667, 0.6667, 0.1624], ["Ga", 0.8333, 1.0, 0.1624], ["Ga", 0.6667, 0.1667, 0.1624], ["Ga", 0.8333, 0.5, 0.1624], ["Ga", 0.0, 0.8333, 0.1624], ["Ga", 1.0, 0.3333, 0.1624], ["N", 0.0, 0.5, 0.1757], ["N", 0.1667, 0.8333, 0.1757], ["N", 0.0, 0.0, 0.1757], ["N", 0.1667, 0.3333, 0.1757], ["N", 0.3333, 0.6667, 0.1757], ["N", 0.3333, 0.1667, 0.1757], ["N", 0.5, 0.5, 0.1757], ["N", 0.6667, 0.8333, 0.1757], ["N", 0.5, 0.0, 0.1757], ["N", 0.6667, 0.3333, 0.1757], ["N", 0.8333, 0.6667, 0.1757], ["N", 0.8333, 0.1667, 0.1757], ["Ga", 0.0, 0.5, 0.2165], ["Ga", 0.1667, 0.8333, 0.2165], ["Ga", 0.0, 0.0, 0.2165], ["Ga", 0.1667, 0.3333, 0.2165], ["Ga", 0.3333, 0.6667, 0.2165], ["Ga", 0.3333, 0.1667, 0.2165], ["Ga", 0.5, 0.5, 0.2165], ["Ga", 0.6667, 0.8333, 0.2165], ["Ga", 0.5, 0.0, 0.2165], ["Ga", 0.6667, 0.3333, 0.2165], ["Ga", 0.8333, 0.6667, 0.2165], ["Ga", 0.8333, 0.1667, 0.2165], ["N", 0.1667, 0.6667, 0.2298], ["N", 0.3333, 1.0, 0.2298], ["N", 0.1667, 0.1667, 0.2298], ["N", 0.3333, 0.5, 0.2298], ["N", 0.5, 0.8333, 0.2298], ["N", 0.5, 0.3333, 0.2298], ["N", 0.6667, 0.6667, 0.2298], ["N", 0.8333, 1.0, 0.2298], ["N", 0.6667, 0.1667, 0.2298], ["N", 0.8333, 0.5, 0.2298], ["N", 0.0, 0.8333, 0.2298], ["N", 1.0, 0.3333, 0.2298], ["H", 0.3333, 1.0, 0.2511], ["H", 0.1667, 0.1667, 0.2511], ["H", 0.3333, 0.5, 0.2511], ["H", 0.5, 0.8333, 0.2511], ["H", 0.6667, 0.6667, 0.2511], ["H", 0.6667, 0.1667, 0.2511], ["H", 0.8333, 0.5, 0.2511], ["H", 0.0, 0.8333, 0.2511], ["H", 1.0, 0.3333, 0.2511], ["Si", 0.6916, 0.6715, 0.7205], ["Si", 0.0538, 0.3753, 0.7885], ["Mg", 0.9886, 0.8287, 0.9452], ["O", 0.0859, 0.2563, 0.7996], ["Si", 0.2525, 0.2321, 0.7291], ["O", 0.496, 0.6929, 0.6719], ["O", 0.9507, 0.426, 0.6241], ["O", 0.6908, 0.5376, 0.7859], ["O", 0.5188, 0.616, 0.728], ["O", 0.6874, 0.8915, 0.9611], ["O", 0.8804, 0.0336, 0.9178], ["O", 0.3991, 0.3896, 0.6621], ["O", 0.9422, 0.5198, 0.8318], ["Mg", 0.0061, 0.3472, 0.9372], ["Mg", 0.823, 0.4655, 0.7177], ["Mg", 0.5516, 0.2904, 0.8504], ["Si", 0.3486, 0.4554, 0.8492], ["O", 0.4374, 0.6474, 0.7742], ["O", 0.6892, 0.8812, 0.6219], ["O", 0.0648, 0.3755, 0.7547], ["Si", 0.0239, 0.1181, 0.8996], ["O", 0.2208, 0.3543, 0.7153], ["Si", 0.6047, 0.8334, 0.6906], ["O", 0.903, 0.268, 0.8472], ["Si", 0.3201, 0.9877, 0.9497], ["O", 0.5631, 0.0263, 0.9111], ["O", 0.1209, 0.0377, 0.8011], ["O", 0.6667, 0.3095, 0.624], ["Si", 0.435, 0.7131, 0.742], ["O", 0.7083, 0.5511, 0.7063], ["O", 0.3436, 0.1358, 0.9605], ["O", 0.4724, 0.473, 0.965], ["O", 0.1793, 0.3765, 0.8502], ["O", 0.1589, 0.1575, 0.6612], ["Mg", 0.5084, 0.8482, 0.9386], ["Si", 0.8051, 0.6611, 0.8936], ["Si", 0.3592, 0.6691, 0.6534], ["O", 0.0323, 0.0032, 0.6181], ["O", 0.6702, 0.3111, 0.9631], ["O", 0.786, 0.1536, 0.6272], ["O", 0.465, 0.181, 0.8857], ["O", 0.4074, 0.5897, 0.8691], ["Si", 0.3578, 0.497, 0.9495], ["O", 0.8921, 0.7947, 0.9116], ["O", 0.8207, 0.3389, 0.6704], ["O", 0.6457, 0.9671, 0.6708], ["O", 0.1787, 0.835, 0.6263], ["O", 0.8563, 0.6616, 0.9642], ["Si", 0.0018, 0.6124, 0.8596], ["O", 0.4835, 0.1616, 0.703], ["O", 0.3125, 0.017, 0.6644], ["O", 0.0362, 0.4732, 0.7077], ["O", 0.2347, 0.542, 0.6702], ["Mg", 0.1984, 0.6975, 0.6972], ["Si", 0.5122, 0.2244, 0.7348], ["O", 0.0524, 0.6629, 0.6692], ["O", 0.6765, 0.2989, 0.8175], ["O", 0.7423, 0.3482, 0.8653], ["O", 0.9098, 0.6724, 0.6238], ["O", 0.3404, 0.8029, 0.6634], ["O", 0.347, 0.2965, 0.7939], ["O", 0.1814, 0.886, 0.7652], ["O", 0.1783, 0.5322, 0.7972], ["O", 0.1713, 0.8626, 0.9622], ["Si", 0.3228, 0.9201, 0.7497], ["O", 0.8976, 0.6727, 0.8659], ["O", 0.3095, 0.9591, 0.9163], ["O", 0.4209, 0.3081, 0.7363], ["O", 0.8232, 0.3083, 0.9183], ["O", 0.3759, 0.8144, 0.7579], ["Si", 0.3223, 0.0451, 0.697], ["Si", 0.1853, 0.1943, 0.7889], ["Si", 0.3433, 0.6301, 0.8029], ["O", 0.9901, 0.5094, 0.8853], ["O", 0.3737, 0.6502, 0.9596], ["Si", 0.0244, 0.7542, 0.6468], ["O", 0.3623, 0.2312, 0.6217], ["Si", 0.8348, 0.6553, 0.7706], ["O", 0.9904, 0.4821, 0.9608], ["O", 0.3674, 0.6639, 0.6211], ["O", 0.962, 0.9781, 0.9641], ["O", 0.1948, 0.3773, 0.9586], ["Mg", 0.5517, 0.3845, 0.6406], ["O", 0.4095, 0.3557, 0.858], ["O", 0.2149, 0.8827, 0.8186], ["O", 0.3917, 0.4786, 0.9163], ["O", 0.6427, 0.6108, 0.8863], ["O", 0.7871, 0.7376, 0.7484], ["O", 0.3695, 0.7636, 0.8212], ["O", 0.4542, 0.9706, 0.9623], ["Si", 0.3336, 0.9179, 0.6427], ["O", 0.3996, 0.9427, 0.8627], ["O", 0.7825, 0.5132, 0.9093], ["Mg", 0.7529, 0.3874, 0.7795], ["Si", 0.2922, 0.8302, 0.8401], ["O", 0.1933, 0.341, 0.6229], ["Mg", 0.3925, 0.5024, 0.6926], ["O", 0.8989, 0.3424, 0.797], ["Mg", 0.3483, 0.262, 0.8971], ["O", 0.9994, 0.105, 0.8656], ["Si", 0.1132, 0.8908, 0.795], ["O", 0.2237, 0.1028, 0.7089], ["Mg", 0.0274, 0.4701, 0.6652], ["Si", 0.2725, 0.2811, 0.6416], ["O", 0.4341, 0.0841, 0.7543], ["Si", 0.8275, 0.4067, 0.8939], ["O", 0.1667, 0.7152, 0.8586], ["Mg", 0.6675, 0.1697, 0.9394], ["O", 0.4008, 0.5353, 0.8187], ["O", 0.281, 0.899, 0.715], ["O", 0.8562, 0.1575, 0.9612], ["O", 0.2801, 0.6044, 0.7264], ["O", 0.0155, 0.8766, 0.6639], ["Si", 0.029, 0.266, 0.8629], ["O", 0.8925, 0.5638, 0.7552], ["O", 0.0441, 0.2839, 0.8982], ["Si", 0.023, 0.0162, 0.6506], ["O", 0.1534, 0.1705, 0.7552], ["Si", 0.5051, 0.6191, 0.8961], ["Si", 0.8303, 0.35, 0.8315], ["Si", 0.1402, 0.4444, 0.7262], ["Mg", 0.4947, 0.4838, 0.7861], ["Si", 0.7501, 0.0044, 0.644], ["O", 0.9513, 0.7676, 0.7927], ["O", 0.1635, 0.1288, 0.9101], ["O", 0.462, 0.9889, 0.6224], ["Si", 0.4399, 0.0268, 0.8931], ["O", 0.8923, 0.0345, 0.6592], ["O", 0.7282, 0.8046, 0.6997], ["O", 0.6722, 0.3131, 0.7421], ["O", 0.6259, 0.5308, 0.6138], ["Si", 0.7997, 0.3084, 0.638], ["Si", 0.8444, 0.0081, 0.9505], ["O", 0.5423, 0.7573, 0.9107], ["O", 0.5223, 0.839, 0.7182], ["Mg", 0.8217, 0.4863, 0.9489]]}, "definitions": "The barrier for holes is the channel's valence edge less the insulator's, and that for electrons is the insulator's conduction edge less the channel's. By our own rule, the glass's valence edge passes over one filled level for every 20 anions, which in oxides usually puts it 0.2 to 0.7 eV under the highest, and with nitrogen can put it further. Its conduction edge passes over up to as many empty levels that are spread over fewer than ten atoms.", "run_times": ["r²SCAN and HSE06 on the channel's crystal (4 atoms): 11 s on 16 vCPUs (Intel Xeon).", "melt, quench and vibrations of the glass with PET-MAD, 6 runs (119 atoms): 2,478 to 2,575 s each on 4 vCPUs (AMD EPYC).", "r²SCAN relaxation of the glass in the DFT code, 6 runs (119 atoms): 84 to 289 s each on 16 vCPUs (AMD EPYC).", "levels of the glass in the DFT code, once with HSE06 and twice with dielectric-dependent PBE0, 6 runs (119 atoms): 257 to 471 s each on 16 vCPUs (AMD EPYC, Intel Xeon).", "melt and quench of the insulator on the channel with PET-MAD, 10 runs (304 atoms): 686 to 1,648 s each on 16 vCPUs (AMD EPYC, Intel Xeon).", "r²SCAN relaxation of the stack in the DFT code, 10 runs (394 atoms): 387 to 840 s each on 16 vCPUs (Intel Xeon)."]}